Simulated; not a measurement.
{"formula": "Ni2VTe2Se", "space_group": "P2_1/m", "property": "magnetic moments under pressure", "method": {"name": "r²SCAN+rVV10, from cells of slightly less and more volume with the shape and atoms relaxed, at 0 K", "program": "dft", "known_error": "In our tests of r²SCAN on three strongly magnetic metals, the net moment's fall with pressure was within 12% of the measured one in two of them, but three times too small in YFe₂, and in 29 crystals whose d ln m/d ln V was 1 or more, another meta-GGA found no magnetic order in half, and typically differed by a factor of two in the rest."}, "notes": ["Its molecules, chains or layers are only weakly bound to one another, so the modulus, and any slope per GPa, is rough.", "The values leave out spin–orbit coupling.", "The remaining notes are on the crystal's structure and ground state.", "Without a U, r²SCAN+rVV10 can turn an insulating sulfide or selenide with moments into a metal, as r²SCAN did GaV₄S₈ in our tests, though most such metals had no gap in HSE06 either.", "r²SCAN+rVV10 can give a metal moments that are too large, or that the real one lacks, and can choose the wrong order."], "structure": {"cell": {"a": 7.339, "b": 3.648, "c": 10.133, "beta": 109.42}, "sites": [["Ni", "2e", 0.0428, 0.25, 0.4359], ["Ni", "2e", 0.5877, 0.25, 0.089], ["V", "2e", 0.2127, 0.25, 0.7025], ["Te", "2e", 0.5889, 0.25, 0.8382], ["Te", "2e", 0.7163, 0.25, 0.493], ["Se", "2e", 0.923, 0.25, 0.1896]], "relaxed_in": "r²SCAN+rVV10", "starting_structure": "a calculated one from the Open Quantum Materials Database"}, "values": {"log_moment_slope_with_log_volume": 1.77, "hydrostatic_bulk_modulus_GPa": 26.2}, "ground_state": {"method": "r²SCAN+rVV10", "program": "dft", "energy_above_hull_meV_per_atom": 66, "magnetic_order": "antiferromagnetic"}, "notes_on_the_results": {"notes": ["With 2% less and more volume (steps of 0.02 in ln V), and the shape and atoms relaxed, in the same magnetic order, the pressure changes by +0.58 and −0.47 GPa, which is a bulk modulus of 26.2 GPa. Each 1% of volume changes a by 0.59%, b by 0.08% and c by 0.53%, and the angles too.", "The integral of the spin density's size, which is 0.39 μB per atom, changes by −3.74% when squeezed and by +3.34% when stretched, so d ln m/d ln V is 1.77."]}, "run_times": {"this_property": ["r²SCAN+rVV10 relaxation in a fixed cell, 9 runs (24 atoms, 168 k-points, spin-polarised): from 84 s (3 steps) to 5.1 min (5 steps) on 16 vCPUs, summing to 25 min."]}}